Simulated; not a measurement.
{"material": "amorphous Si₆₄Mg₃₆ oxide", "family": "silicate glasses and oxynitrides", "design": {"base": "Si", "second": "Mg", "second_percent": 36, "third": null, "third_percent": 0, "fourth": null, "fourth_percent": 0, "nitrogen": 0}, "nominal_atomic_percent": {"Mg": 13.64, "O": 62.12, "Si": 24.24}, "method": "One cell of this glass, which learned potentials quenched from the melt and DFT then relaxed. One cell's values scatter about the glass's. Springs kept the hot anions from pairing. So fast a quench leaves more disorder than a real glass has, and the composition may really crystallise or unmix. VASP then calculated the cells in r²SCAN+rVV10 at one k-point, without spin. A cell counts as relaxed if no force is over 0.15 eV/Å. A learned potential proposes how the ions follow a strain or a field, and directions in which it slides are pinned. That can leave one cell's modulus a fifth too high. The moduli are Voigt's averages, an upper bound. Neighbours are counted within 1.32 times the cation's usual distance to its three nearest anions, and their means are over the cations. The mean bond length averages each kind of bond's median. The formation energy is from the elements' crystals and molecules, whose runs had their own cutoff and k-meshes, with no correction. The electrons' responses are plain r²SCAN's. The spectrum is of independent electrons on a finer mesh, with the empty bands raised by HSE06's shift. Tauc's line is fitted where α is 30,000 to 200,000 per cm, and no gap is given where it ends well below the cells' lowest transitions. The index is at 633 nm, from ε∞ in a finite field, with that spectrum's dispersion.", "check_against_measurements": {"summary": "Against measurements on dense films and bulk glasses of oxides and oxynitrides, this method's mean error, and its root-mean-square error in a change, were: density 1% low and 5% (45 cases); Young's modulus 18% low and 21% (29 cases); index 1% high and 3% (34 cases); dielectric constant κ 3% low and 37% (76 cases); Tauc gap 13% low and 23% (31 cases, and 1 with no value). Over amorphous materials of all sorts, they were 1% high and 2% for 50 bond lengths, and 1% high and 13% for 53 coordination numbers. No formation energy or thermal conductivity was compared.", "properties": {"density": {"bar": "met", "least_change_taken_as_resolved": "12%"}, "Young's modulus": {"bar": "missed, with an error in a change of 21% (23% among films), against a bar of 11% and 64% for predicting no change", "least_change_taken_as_resolved": "26%"}, "refractive index": {"bar": "missed, with an error in a change of 4.1% among films, against a bar of 3.5% and 19% for predicting no change", "least_change_taken_as_resolved": "7%"}, "dielectric constant κ": {"bar": "missed, with an error in a change of 37% (45% among films), against a bar of 15% and 90% for predicting no change", "least_change_taken_as_resolved": "57%"}, "Tauc gap": {"bar": "missed, with an error in a change of 23%, against a bar of 9% and 39% for predicting no change", "least_change_taken_as_resolved": "26%"}, "mean bond length": {"bar": "missed, with an error in a change of 2.7% among films, against a bar of 2% and 22% for predicting no change", "least_change_taken_as_resolved": "4%"}, "mean coordination number": {"bar": "missed, with an error in a change of 13% (15% among films), against a bar of 10% and 69% for predicting no change", "least_change_taken_as_resolved": "17%"}}}, "atoms_in_the_cell": {"Mg": 13, "O": 61, "Si": 24}, "density_g_per_cm3": 2.373, "youngs_modulus_gpa": 64.704, "mean_coordination": 4.108, "mean_bond_length_angstrom": 1.762, "formation_energy_ev_per_atom": -2.932, "bulk_modulus_gpa": 39.064, "shear_modulus_gpa": 26.432, "failures": [], "structure_from_the_learned_potential": {"cubic_cell_side_angstrom": 11.168, "positions_angstrom": {"Mg": [[10.131, 1.324, 6.542], [10.057, 7.226, 7.095], [7.203, 3.951, 0.341], [10.859, 7.772, 10.626], [0.654, 5.193, 2.207], [4.142, 11.026, 0.548], [3.365, 9.559, 6.931], [2.152, 0.923, 5.726], [5.176, 10.905, 9.028], [7.497, 2.525, 8.488], [10.829, 5.483, 4.907], [3.042, 11.037, 3.151], [9.44, 10.749, 9.579]], "O": [[8.254, 1.162, 9.944], [2.58, 6.844, 7.93], [0.765, 1.005, 0.213], [3.792, 9.358, 8.873], [1.064, 9.087, 8.861], [8.27, 1.188, 4.132], [2.186, 3.435, 4.026], [8.753, 4.8, 0.897], [7.282, 3.532, 4.408], [7.904, 8.301, 4.673], [2.86, 8.15, 3.185], [3.946, 0.046, 4.839], [2.252, 5.076, 9.956], [6.012, 5.596, 0.134], [2.809, 5.129, 5.991], [5.375, 8.571, 3.996], [3.943, 0.927, 10.176], [8.147, 0.817, 1.399], [6.543, 10.412, 5.379], [1.743, 3.437, 0.786], [6.937, 4.286, 9.384], [9.933, 10.747, 3.111], [8.168, 9.337, 9.473], [4.64, 5.983, 9.184], [0.602, 1.955, 2.603], [9.19, 6.271, 5.469], [6.125, 10.864, 10.932], [8.662, 7.451, 0.202], [7.334, 10.137, 2.93], [4.164, 3.471, 10.495], [3.181, 2.477, 6.227], [10.697, 8.968, 6.718], [4.259, 9.9, 2.052], [4.961, 7.255, 1.844], [1.01, 10.141, 1.905], [2.588, 7.552, 10.353], [6.239, 2.214, 0.139], [3.524, 5.23, 1.123], [2.244, 7.76, 5.645], [10.853, 6.442, 1.024], [2.994, 1.172, 1.681], [6.719, 6.015, 4.411], [10.587, 0.078, 8.008], [0.281, 2.076, 5.356], [8.81, 6.622, 2.812], [10.854, 4.087, 3.606], [5.984, 1.676, 5.598], [1.357, 11.083, 4.184], [1.741, 10.607, 6.917], [10.734, 9.807, 10.876], [4.701, 4.155, 4.656], [5.832, 4.669, 2.395], [4.83, 10.839, 7.158], [0.327, 8.718, 3.925], [0.412, 6.021, 6.62], [9.724, 7.225, 9.061], [1.096, 6.276, 3.769], [8.361, 2.201, 6.606], [7.04, 6.957, 9.246], [5.756, 1.84, 8.741], [2.285, 10.067, 10.946]], "Si": [[2.473, 9.055, 9.685], [8.431, 0.158, 2.87], [1.964, 6.365, 6.524], [7.481, 2.132, 5.211], [6.106, 4.573, 4.029], [6.78, 9.342, 4.23], [3.078, 6.341, 9.356], [1.593, 1.866, 1.333], [3.243, 3.727, 5.284], [9.217, 6.27, 1.242], [5.275, 0.222, 5.737], [4.376, 8.475, 2.733], [2.923, 4.223, 11.153], [8.348, 7.796, 9.751], [5.044, 5.724, 1.43], [0.397, 9.972, 7.56], [1.605, 7.744, 4.104], [7.232, 0.829, 0.014], [0.812, 10.555, 0.363], [4.98, 2.131, 10.098], [0.636, 2.841, 3.979], [8.18, 6.752, 4.319], [6.169, 5.677, 9.647], [0.282, 10.242, 3.364]]}}, "structure_relaxed_by_dft": {"cubic_cell_side_angstrom": 11.122, "positions_angstrom": {"Mg": [[10.116, 1.299, 6.55], [9.997, 7.177, 7.075], [7.217, 3.926, 0.309], [10.809, 7.76, 10.579], [0.567, 5.139, 2.172], [4.135, 10.994, 0.538], [3.374, 9.453, 6.884], [2.17, 0.898, 5.733], [5.144, 10.858, 8.966], [7.477, 2.518, 8.425], [10.756, 5.433, 4.892], [3.009, 11.017, 3.119], [9.405, 10.719, 9.537]], "O": [[8.228, 1.175, 9.894], [2.564, 6.826, 7.894], [0.774, 1.028, 0.179], [3.808, 9.288, 8.83], [1.06, 9.0, 8.849], [8.228, 1.185, 4.1], [2.175, 3.388, 4.033], [8.728, 4.8, 0.929], [7.286, 3.545, 4.388], [7.844, 8.286, 4.727], [2.852, 8.052, 3.126], [3.949, 0.138, 4.759], [2.221, 5.046, 9.908], [6.013, 5.571, 0.11], [2.815, 5.097, 5.979], [5.31, 8.569, 4.031], [3.907, 0.916, 10.103], [8.108, 0.804, 1.385], [6.519, 10.429, 5.378], [1.716, 3.466, 0.824], [6.951, 4.264, 9.328], [9.886, 10.681, 3.085], [8.116, 9.33, 9.41], [4.623, 5.896, 9.11], [0.595, 1.915, 2.599], [9.126, 6.227, 5.472], [6.086, 10.814, 10.876], [8.561, 7.453, 0.211], [7.285, 10.081, 2.928], [4.135, 3.453, 10.47], [3.191, 2.451, 6.246], [10.67, 8.9, 6.684], [4.23, 9.871, 2.044], [5.018, 7.251, 1.842], [1.038, 10.148, 1.9], [2.641, 7.504, 10.332], [6.204, 2.207, 0.128], [3.533, 5.25, 1.102], [2.23, 7.708, 5.595], [10.785, 6.467, 1.023], [2.998, 1.201, 1.656], [6.657, 6.011, 4.419], [10.576, 0.053, 7.995], [0.292, 2.039, 5.363], [8.751, 6.646, 2.823], [10.775, 4.029, 3.599], [5.982, 1.726, 5.62], [1.349, 11.007, 4.205], [1.769, 10.518, 6.907], [10.681, 9.783, 10.842], [4.684, 4.118, 4.629], [5.825, 4.652, 2.379], [4.756, 10.817, 7.106], [0.317, 8.645, 3.857], [0.399, 5.971, 6.598], [9.669, 7.201, 9.038], [1.069, 6.197, 3.74], [8.371, 2.203, 6.576], [6.991, 6.948, 9.172], [5.733, 1.839, 8.682], [2.286, 10.022, 10.896]], "Si": [[2.49, 8.997, 9.65], [8.391, 0.143, 2.852], [1.95, 6.325, 6.492], [7.478, 2.145, 5.188], [6.084, 4.559, 4.012], [6.73, 9.326, 4.255], [3.074, 6.296, 9.308], [1.583, 1.876, 1.325], [3.241, 3.688, 5.282], [9.148, 6.294, 1.252], [5.238, 0.286, 5.712], [4.364, 8.445, 2.723], [2.906, 4.224, 11.121], [8.286, 7.79, 9.709], [5.061, 5.72, 1.414], [0.417, 9.895, 7.539], [1.593, 7.671, 4.049], [7.198, 0.822, 0.001], [0.82, 10.53, 0.351], [4.944, 2.123, 10.037], [0.625, 2.8, 3.977], [8.12, 6.745, 4.333], [6.159, 5.645, 9.58], [0.281, 10.186, 3.351]]}}, "run_times": ["melt and quench on the learned potential PET-MAD-S 1.6 (with VASP's single points, to correct its pressure), 6 runs (98 to 100 atoms): 4,746 to 7,143 s each on 4 vCPUs (AMD EPYC).", "r²SCAN+rVV10 relaxation in VASP, 6 runs (98 to 100 atoms): 171 to 819 s each on 16 vCPUs (AMD EPYC, Intel Xeon).", "r²SCAN response to a field in VASP, 4 runs (98 to 100 atoms): 760 to 1,241 s each on 16 vCPUs (AMD EPYC).", "r²SCAN response to a field in VASP (again, by damped steps, as the Born charges had missed their sum rule) (100 atoms): 1,289 s on 16 vCPUs (AMD EPYC).", "r²SCAN+rVV10 force constants in VASP, 4 runs (98 to 100 atoms): 394 to 648 s each on 16 vCPUs (AMD EPYC, Intel Xeon).", "r²SCAN+rVV10 elastic constants in VASP, 6 runs (98 to 100 atoms): 573 to 1,010 s each on 16 vCPUs (AMD EPYC, Intel Xeon).", "HSE06 levels in VASP, 4 runs (98 to 100 atoms): 91 to 187 s each on 16 vCPUs (AMD EPYC, Intel Xeon).", "r²SCAN optical spectrum in VASP, 4 runs (98 to 100 atoms): 299 to 657 s each on 16 vCPUs (AMD EPYC, Intel Xeon)."]}